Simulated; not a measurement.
{"formula": "SnSe", "space_group": "Cmcm", "property": "point defect", "of": {"defect": "N on Se's site"}, "method": {"name": "HSE06 supercell at one k-point, with the atoms held where r²SCAN+rVV10 left them after a search in PBEsol, and corrected for its size", "program": "VASP 6.6.1, with our DFT code for the band gap and the permittivities, and pydefect 0.10.1 for the correction", "known_error": "Only two deep acceptors' levels were checked, which were 0.06 and 0.13 eV deeper than measured."}, "notes": ["Charges from +1 to −1 were calculated, in a supercell of 48 atoms whose images lie 11.8 Å apart. There, at one mean-value k-point, away from Γ, VASP relaxed eight defect structures with PBEsol, and then, with r²SCAN+rVV10, the best at each charge that the defect held. A relaxation stops, often at its first step in the second functional, once it is predicted to gain under 4 meV more in the first or 8 meV in the second, and that gain is counted. One that runs out of steps may have up to 50 meV left. The size correction (after Kumagai and Oba) uses a static permittivity taken as 21 to over 200 by axis. In our DFT code's perturbation theory with r²SCAN a polar vibration is imaginary, at 68i cm⁻¹, so the crystal has no static permittivity of its own, and that vibration is taken as real and very soft.", "Only the nearest neighbours are listed, so longer bonds may be left out.", "A shallow level's depth isn't the hybrid's own, since the model takes its mass and permittivity from the study in r²SCAN.", "The remaining notes are on the crystal's structure and ground state.", "A real form can lie above another if it is made at high pressure or temperature. DFT can also misrank two forms, as r²SCAN puts rutile above anatase, and hcp Co above bcc."], "caution": "Some of these results are doubtful; see the notes after them.", "structure": {"cell": {"a": 4.249, "b": 11.787, "c": 4.224}, "sites": [["Sn", "4c", 0, 0.1252, 0.25], ["Se", "4c", 0, 0.3547, 0.25]], "relaxed_in": "r²SCAN+rVV10", "starting_structure": "a calculated one from the Materials Project"}, "values": {"host_band_gap_eV": 0.48, "stable_charges": [0, -1], "transition_levels": [{"charges": "0/-1", "above_valence_band_eV": 0.0, "below_conduction_band_eV": 0.48, "kind": "shallow acceptor"}]}, "ground_state": {"method": "r²SCAN+rVV10", "program": "our DFT code", "energy_above_hull_meV_per_atom": 20, "magnetic_order": "none"}, "notes_on_the_results": {"notes": ["By its imaginary polar vibration the perfect crystal would distort at 0 K, and these numbers are for the undistorted form.", "VASP then ran HSE06 on two of the defect's structures and on the perfect cell, with the atoms held. Those are the states that were stable in r²SCAN or might become so, and the hybrid hasn't tested any other charge. The valence-band top is the perfect cell's highest level, moved by r²SCAN's step from its k-point to the true top, and the gap of 0.5 eV is HSE06's by our DFT code. These values leave out spin–orbit coupling, which narrows the ground state's gap by 0.03 eV.", "As the Fermi level rises through the gap, the defect's charge goes from 0 to −1. (0/−1) is shallow: no deeper state of its hole was found, and a hydrogen-like model with a calculated band mass of 0.13 free-electron masses binds it by under 0.01 eV. No positive state was found to be stable in the gap.", "Counting from the valence-band top, the study from r²SCAN+rVV10's energies, in the same gap, has (0/−1) shallow, under 0.01 eV from the valence-band top by a hydrogen-like model.", "At a charge of −1, it has 4 Sn at 2.20 to 2.28 Å, where Se had 5 Sn at 2.70 to 3.01 Å (of which 1 Sn is now 3.83 Å away), and lies 0.5 Å off the site, and 2 Sn atoms have moved 0.8 to 1.1 Å towards the defect's site.", "In HSE06 some of the charge is in a band at a charge of 0, so that state is left out.", "These further numbers aren't settled. A state at a charge of 0 isn't counted, since some of the charge is in a band. If it is counted, then by HSE06's own states, at 0 and −1, (0/−1) lies 0.26 eV inside the valence band. The energy of so spread a hole depends on the cell. At its one k-point, the perfect crystal's highest filled level lies 0.38 eV below the valence-band top, and the hole gains up to 0.10 eV by exchange with itself.", "The remaining notes are on the crystal's structure and ground state.", "The crystal lies 20 meV per atom above another structure of this formula, one from the Materials Project in space group Pnma.", "In r²SCAN+rVV10, a gap as narrow as this crystal's is often half the real one, or less."]}, "run_times": {"this_property": ["Our DFT code, r²SCAN single point, 2 runs (4 atoms): 4 s (120 k-points) and 7 s (420 k-points) on 4 vCPUs (AMD EPYC).", "Our DFT code, r²SCAN single point with band energies, 4 runs (4 atoms): from 5 s (192 k-points, bands at 4 k-points) to 12 s (216 k-points, bands at 203 k-points) on 4 vCPUs (AMD EPYC), summing to 30 s.", "Our DFT code, HSE06 single point with band energies (4 atoms, 189 k-points, bands at 10 k-points): 87 s on 16 vCPUs (AMD EPYC).", "Our DFT code, r²SCAN DFPT Γ-point phonons, permittivity and Born charges with their ground state (4 atoms, 420 k-points, 990-point k-mesh for the density and further k-points of its own for the field's response): 77 s on 16 vCPUs (AMD EPYC).", "pydefect, finite-size charge corrections, 8 runs: 3 to 4 s each on 4 vCPUs, summing to 26 s.", "Its runs, timed or not, include those on the perfect crystal, and the semilocal search for the defect's structures."]}}